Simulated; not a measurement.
{"formula": "Ba2CaGa2As4", "space_group": "C2/m", "property": "Bader charges", "method": {"name": "r²SCAN+rVV10, with Bader's analysis of the density", "program": "our DFT code", "known_error": "In our tests on over 100 crystals, our DFT code's and VASP's mean charges of an element differed by 0.01 e in the median, and by about 0.3 e at most, in perchlorates, where our DFT code's match a calculation with all the electrons."}, "notes": ["Sites are numbered by element in the order of the structure's list, and are given only where an element's atoms differ by 0.05 e or more.", "A Bader charge is not an oxidation state: in a salt it's usually smaller, and in an alloy it also counts how the atoms share the space.", "Our own script averages the atoms' charges, and gives any maximum of the density on a bond between two like atoms of a non-metal or metalloid to those atoms."], "caution": "The crystal's structure or ground state is in some doubt; see the notes after the results.", "structure": {"cell": {"a": 15.885, "b": 4.15, "c": 7.72, "beta": 109.42}, "sites": [["Ba", "4i", 0.1259, 0, 0.5521], ["Ca", "2a", 0, 0, 0], ["Ga", "4i", 0.3338, 0, 0.023], ["As", "4i", 0.2106, 0, 0.1816], ["As", "4i", 0.4784, 0, 0.255]], "relaxed_in": "r²SCAN+rVV10", "starting_structure": "a calculated one from the Alexandria database"}, "values": {"mean_charges_e": {"Ba": 1.33, "Ca": 1.42, "Ga": 0.61, "As": -1.33}, "charges_of_unlike_sites_e": {"As1": -1.2, "As2": -1.45}, "mean_basin_volumes_Å3": {"Ba": 28.3, "Ca": 13.9, "Ga": 16.7, "As": 34.0}}, "ground_state": {"method": "r²SCAN+rVV10", "program": "our DFT code", "energy_above_hull_meV_per_atom": 6, "magnetic_order": "none"}, "notes_on_the_results": {"notes": ["The remaining notes are on the crystal's structure and ground state.", "In r²SCAN+rVV10, a gap as narrow as this crystal's is often half the real one, or less."]}, "run_times": {"this_property": ["Our DFT code, r²SCAN+rVV10 single point with Bader charges (9 atoms, 160 k-points): 27 s on 4 vCPUs (AMD EPYC)."]}}